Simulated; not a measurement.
{"material": "Ta on InP(110)", "family": "semiconductors under one contact", "design": {"semiconductor": "InP", "face": "(110)", "contact": "Ta"}, "name": "Ta on InP(110)", "semiconductor": "InP", "semiconductor_face": "(110)", "contact": "Ta", "contact_structure": "bcc", "contact_space_group": "Im-3m", "spin": "none, so any magnetic order is left out", "terminating_element": null, "segregated_element": null, "method": "Periodic cells of alternating semiconductor and contact, each with two interfaces and its own orientation of the contact, which takes the strain. The learned potential PET-MAD chose each cell's endings and arrangement. Our DFT code then relaxed all but the semiconductor's middle in r²SCAN (PAW, 480 eV). A barrier joins r²SCAN's Fermi level to the bulk's HSE06 band edges through the electrostatic potential in that middle, with spin–orbit coupling in the valence edge. It and the interface energy are means of the cell's two interfaces. The interface energy is against the bulk semiconductor and the strained contact, whose strain energy is the learned potential's, at the chemical potentials given, and against the pure element for any added atoms. A relaxation has settled once its forces are under 0.12 eV/Å and the next step promises under 0.03 eV, or once they are under 0.35 eV/Å and two steps have gained under 0.03 eV.", "check_against_measurements": {"summary": "The calculated electron barriers were compared with 84 published values, for cleanly laid metals and a few silicides on 16 semiconductors, and their difference between two semiconductors under one contact was 0.42 eV off (root mean square), or 0.38 eV without two partly finished cases. Diamond, SiC, GaN and ZnO were then set aside, as their barriers had been 0.6 to 1.2 eV off in separate checks of changing the contact, and on the other eleven it was 0.30 eV off, against 0.58 eV for predicting none, with barriers that were 0.16 eV too low on average, and nearly 0.4 eV on ZnS, ZnTe and CdTe. The difference between two contacts on one III–V crystal was worse than predicting none, and so was that between two nitrides or other such compounds on Si or Ge. On Ge, counting a later comparison, six of the seven contacts that were calculated under 0.35 eV measure 0.49 to 0.60. The ordered alloys, InAs, GaSb, AlSb, AlP, BP, BAs, BeTe, CdSe, the polar faces of CdS, compound contacts on any of these but Si and Ge, hole barriers, interface energies and the effect of changing the face are unchecked.", "properties": {"electron barrier": {"bar": "missed, with an error in a change of 0.42 eV, against a bar of 0.40 and 1.50 for predicting no change, once two partly finished cases are counted", "least_change_taken_as_resolved": "0.45 eV"}}, "failed": {"a barrier's change between two contacts on one III–V crystal": "an error in a change of 0.22 eV, against a bar of 0.40 and 0.17 for predicting no change", "a barrier's change between two nitrides or other such compounds on Si or Ge": "an error in a change of 0.36 eV, against a bar of 0.40 and 0.26 for predicting no change"}}, "notes": ["a negative interface energy may mean that the two crystals gain by reacting, or may come from a free chemical potential's being put in the middle of its range. The barrier is that of the arrangements found, and another search could give a different one", "every interface is clean and at 0 K; the search lets the outer 3 to 4 Å of each crystal mix, which for a reactive metal can take up most or all of the contact, as that may be only 11 Å thick", "the search is short and can miss the lowest arrangement, and the barriers have no image lowering or band bending", "the k-mesh is shifted to leave out the zone's centre, so states at a band's very edge aren't sampled; a negative barrier means that the Fermi level lies in the band, and its size is rough", "VASP supplied the band edges' small steps from the k-mesh to the true extrema, and the spin–orbit shift"], "caution": "Some of these results are doubtful; see the notes after them.", "electron_barrier_eV": 0.51, "hole_barrier_eV": 0.83, "hse06_band_gap_eV": 1.34, "interface_energy_J_per_m2": -0.5, "values_are": "means over the cells", "cells_without_a_result": 0, "barrier_standard_error_eV": 0.14, "barrier_standard_error_is": "from the 0.14 eV by which such a contact's cells usually scatter", "chemical_potentials_against_the_elements_eV": {"In": -0.38, "P": -0.38, "Ta": 0.0}, "cells": [{"contact_face": "(100)", "contact_strains_percent": [3.1, -2.8], "area_angstrom2": 98.6, "formula": "In41P47Ta72", "electron_barrier_eV": 0.51, "hole_barrier_eV": 0.83, "interface_energy_J_per_m2": -0.5, "rough_electron_barriers_at_the_semiconductors_upper_and_lower_faces_from_the_field_in_its_middle_eV": [0.56, 0.46], "depth_of_the_deepest_atom_whose_bonding_differs_from_the_bulks_angstrom": 3.9, "k_mesh": [4, 4, 1], "largest_force_eV_per_angstrom": 0.09, "relaxation_settled": true, "thickest_mixed_layer_angstrom": 0.0, "contact_atoms": 72, "contact_atoms_over_3.6_angstrom_from_the_semiconductors": 36, "structure_from_the_learned_potential": {"lattice_angstrom": [[8.349, 5.904, 0.0], [-8.349, 5.904, 0.0], [-3.597, 1.663, 35.76]], "species": ["Ta", "Ta", "Ta", "Ta", "Ta", "Ta", "Ta", "Ta", "Ta", "Ta", "Ta", "Ta", "Ta", "Ta", "Ta", "Ta", "Ta", "Ta", "P", "P", "P", "P", "P", "P", "P", "In", "In", "In", "In", "In", "In", "P", "P", "P", "In", "P", "In", "In", "In", "In", "In", "In", "P", "P", "P", "P", "In", "In", "In", "In", "P", "P", "P", "P", "In", "In", "In", "In", "P", "P", "P", "P", "In", "In", "In", "In", "P", "P", "P", "P", "In", "In", "In", "In", "P", "P", "P", "P", "In", "In", "In", "In", "P", "P", "P", "P", "In", "In", "P", "P", "In", "P", "In", "P", "In", "In", "In", "In", "P", "P", "P", "P", "P", "P", "P", "P", "Ta", "Ta", "Ta", "Ta", "Ta", "Ta", "Ta", "Ta", "Ta", "Ta", "Ta", "Ta", "Ta", "Ta", "Ta", "Ta", "Ta", "Ta", "Ta", "Ta", "Ta", "Ta", "Ta", "Ta", "Ta", "Ta", "Ta", "Ta", "Ta", "Ta", "Ta", "Ta", "Ta", "Ta", "Ta", "Ta", "Ta", "Ta", "Ta", "Ta", "Ta", "Ta", "Ta", "Ta", "Ta", "Ta", "Ta", "Ta", "Ta", "Ta", "Ta", "Ta", "Ta", "Ta"], "cartesian_positions_angstrom": [[-1.84, 3.224, -13.795], [-2.768, 7.837, -13.788], [2.778, 3.889, -13.784], [1.842, 8.504, -13.771], [0.014, 5.863, -13.773], [0.907, 1.274, -13.758], [-4.632, 5.182, -13.754], [4.645, 6.506, -13.752], [-0.914, 10.467, -13.752], [-5.084, 7.463, -12.191], [-2.272, 5.514, -12.109], [4.191, 8.769, -12.085], [-6.932, 4.955, -12.052], [0.433, 3.566, -12.041], [6.941, 6.862, -12.029], [-0.46, 8.168, -12.01], [2.326, 6.162, -11.998], [5.108, 4.201, -11.971], [1.887, 8.528, -11.146], [2.766, 3.788, -11.145], [-2.835, 7.738, -11.137], [-1.914, 3.254, -11.133], [-0.003, 5.862, -11.114], [4.646, 6.523, -11.086], [-0.872, 10.513, -11.069], [-4.584, 5.252, -10.125], [1.39, 1.537, -9.961], [-2.782, 9.552, -8.944], [-0.671, 3.425, -8.802], [1.312, 9.518, -8.741], [4.285, 5.89, -7.437], [2.087, 7.372, -7.401], [-1.958, 1.564, -7.395], [-2.112, 7.498, -7.394], [-0.055, 5.876, -7.397], [2.08, 1.532, -7.373], [-4.189, 5.911, -7.342], [0.042, 11.766, -7.268], [-2.087, 8.855, -5.218], [2.087, 2.952, -5.218], [2.087, 8.855, -5.218], [-2.087, 2.952, -5.218], [-4.174, 4.428, -5.218], [0.0, 10.331, -5.218], [0.0, 4.428, -5.218], [4.174, 4.428, -5.218], [0.0, 0.0, -3.131], [4.174, 5.904, -3.131], [-4.174, 5.904, -3.131], [0.0, 5.904, -3.131], [-2.087, 7.38, -3.131], [-6.262, 7.38, -3.131], [2.087, 7.38, -3.131], [6.262, 7.38, -3.131], [2.087, 2.952, -1.044], [-2.087, 2.952, -1.044], [-2.087, 8.855, -1.044], [2.087, 8.855, -1.044], [0.0, 10.331, -1.044], [4.174, 4.428, -1.044], [-4.174, 4.428, -1.044], [0.0, 4.428, -1.044], [4.174, 5.904, 1.044], [0.0, 5.904, 1.044], [-8.349, 5.904, 1.044], [-4.174, 5.904, 1.044], [-6.262, 7.38, 1.044], [6.262, 7.38, 1.044], [-2.087, 7.38, 1.044], [2.087, 7.38, 1.044], [-2.087, 2.952, 3.131], [2.087, 8.855, 3.131], [2.087, 2.952, 3.131], [-2.087, 8.855, 3.131], [4.174, 4.428, 3.131], [0.0, 4.428, 3.131], [0.0, 10.331, 3.131], [-4.174, 4.428, 3.131], [0.0, 5.904, 5.218], [-4.174, 5.904, 5.218], [4.174, 5.904, 5.218], [0.0, 0.0, 5.218], [6.262, 7.38, 5.218], [2.087, 7.38, 5.218], [-6.262, 7.38, 5.218], [-2.087, 7.38, 5.218], [-2.208, 8.757, 7.371], [-2.023, 2.976, 7.38], [0.137, 4.484, 7.38], [-4.147, 4.474, 7.386], [1.999, 8.891, 7.436], [-0.207, 10.402, 7.434], [2.118, 2.799, 7.45], [4.134, 4.693, 7.515], [6.291, 6.202, 8.491], [1.876, 6.187, 8.525], [-3.448, 6.556, 8.819], [-6.003, 7.361, 10.079], [1.506, 5.879, 11.107], [0.593, 10.539, 11.094], [3.364, 8.485, 11.096], [6.145, 6.501, 11.105], [-1.27, 7.825, 11.097], [-3.089, 5.168, 11.107], [4.207, 3.849, 11.121], [-0.362, 3.258, 11.131], [-1.751, 10.106, 11.999], [-5.432, 4.881, 12.004], [-3.582, 7.477, 12.014], [1.039, 8.21, 12.012], [-2.676, 2.898, 12.039], [3.821, 6.19, 12.045], [-0.808, 5.55, 12.055], [0.089, 0.984, 12.059], [1.911, 3.624, 12.118], [-5.909, 7.182, 13.716], [3.352, 8.512, 13.764], [0.58, 10.479, 13.762], [4.285, 3.887, 13.777], [-1.285, 7.848, 13.772], [-3.139, 5.217, 13.778], [1.504, 5.892, 13.791], [6.148, 6.507, 13.787], [-0.376, 3.256, 13.802], [3.822, 6.206, 15.386], [-2.68, 2.918, 15.388], [-0.818, 5.558, 15.394], [-1.74, 10.136, 15.382], [0.125, 0.955, 15.383], [1.969, 3.573, 15.39], [1.041, 8.18, 15.381], [-5.456, 4.904, 15.378], [-3.609, 7.509, 15.386], [4.292, 3.91, 17.048], [6.146, 6.53, 17.047], [-0.351, 3.254, 17.056], [-1.278, 7.852, 17.051], [0.578, 10.472, 17.048], [-5.912, 7.189, 17.053], [1.507, 5.883, 17.051], [3.359, 8.506, 17.048], [-3.136, 5.224, 17.047], [-3.594, 7.523, 18.708], [-1.74, 10.148, 18.718], [0.118, 0.956, 18.702], [-0.812, 5.557, 18.71], [1.044, 8.177, 18.712], [-5.452, 4.895, 18.71], [1.976, 3.586, 18.707], [3.828, 6.213, 18.713], [-2.673, 2.928, 18.706], [-3.13, 5.226, 20.361], [-1.274, 7.854, 20.381], [0.573, 10.47, 20.378], [-0.347, 3.25, 20.363], [1.512, 5.888, 20.374], [3.359, 8.498, 20.377], [-5.912, 7.193, 20.368], [4.293, 3.924, 20.378], [6.148, 6.547, 20.371]]}, "structure_relaxed_in_r2scan": {"lattice_angstrom": [[8.349, 5.904, 0.0], [-8.349, 5.904, 0.0], [-3.567, 1.605, 35.697]], "species": ["Ta", "Ta", "Ta", "Ta", "Ta", "Ta", "Ta", "Ta", "Ta", "Ta", "Ta", "Ta", "Ta", "Ta", "Ta", "Ta", "Ta", "Ta", "P", "P", "P", "P", "P", "P", "P", "In", "In", "In", "In", "In", "In", "P", "P", "P", "In", "P", "In", "In", "In", "In", "In", "In", "P", "P", "P", "P", "In", "In", "In", "In", "P", "P", "P", "P", "In", "In", "In", "In", "P", "P", "P", "P", "In", "In", "In", "In", "P", "P", "P", "P", "In", "In", "In", "In", "P", "P", "P", "P", "In", "In", "In", "In", "P", "P", "P", "P", "In", "In", "P", "P", "In", "P", "In", "P", "In", "In", "In", "In", "P", "P", "P", "P", "P", "P", "P", "P", "Ta", "Ta", "Ta", "Ta", "Ta", "Ta", "Ta", "Ta", "Ta", "Ta", "Ta", "Ta", "Ta", "Ta", "Ta", "Ta", "Ta", "Ta", "Ta", "Ta", "Ta", "Ta", "Ta", "Ta", "Ta", "Ta", "Ta", "Ta", "Ta", "Ta", "Ta", "Ta", "Ta", "Ta", "Ta", "Ta", "Ta", "Ta", "Ta", "Ta", "Ta", "Ta", "Ta", "Ta", "Ta", "Ta", "Ta", "Ta", "Ta", "Ta", "Ta", "Ta", "Ta", "Ta"], "cartesian_positions_angstrom": [[-1.868, 3.286, -13.758], [-2.79, 7.886, -13.76], [2.75, 3.947, -13.771], [1.829, 8.562, -13.752], [-0.007, 5.924, -13.755], [0.895, 1.333, -13.68], [-4.654, 5.245, -13.671], [4.616, 6.564, -13.736], [-0.938, 10.533, -13.72], [-5.093, 7.557, -12.199], [-2.286, 5.587, -12.088], [4.163, 8.814, -12.072], [-6.996, 4.975, -12.058], [0.406, 3.642, -12.05], [6.919, 6.912, -11.992], [-0.488, 8.23, -12.007], [2.302, 6.214, -11.993], [5.078, 4.257, -11.986], [1.872, 8.572, -11.124], [2.725, 3.851, -11.106], [-2.843, 7.806, -11.096], [-1.958, 3.324, -11.104], [-0.009, 5.935, -11.071], [4.612, 6.551, -11.045], [-0.92, 10.558, -11.016], [-4.634, 5.297, -10.19], [1.228, 1.456, -10.107], [-2.863, 9.499, -8.903], [-0.622, 3.411, -8.81], [1.35, 9.553, -8.688], [4.314, 5.917, -7.413], [2.101, 7.352, -7.395], [-1.927, 1.551, -7.404], [-2.097, 7.477, -7.381], [-0.035, 5.872, -7.392], [2.125, 1.62, -7.44], [-4.2, 5.927, -7.367], [0.144, 11.862, -7.19], [-2.087, 8.855, -5.218], [2.087, 2.952, -5.218], [2.087, 8.855, -5.218], [-2.087, 2.952, -5.218], [-4.174, 4.428, -5.218], [0.0, 10.331, -5.218], [0.0, 4.428, -5.218], [4.174, 4.428, -5.218], [0.0, 0.0, -3.131], [4.174, 5.904, -3.131], [-4.174, 5.904, -3.131], [0.0, 5.904, -3.131], [-2.087, 7.38, -3.131], [-6.262, 7.38, -3.131], [2.087, 7.38, -3.131], [6.262, 7.38, -3.131], [2.087, 2.952, -1.044], [-2.087, 2.952, -1.044], [-2.087, 8.855, -1.044], [2.087, 8.855, -1.044], [0.0, 10.331, -1.044], [4.174, 4.428, -1.044], [-4.174, 4.428, -1.044], [0.0, 4.428, -1.044], [4.174, 5.904, 1.044], [0.0, 5.904, 1.044], [-8.349, 5.904, 1.044], [-4.174, 5.904, 1.044], [-6.262, 7.38, 1.044], [6.262, 7.38, 1.044], [-2.087, 7.38, 1.044], [2.087, 7.38, 1.044], [-2.087, 2.952, 3.131], [2.087, 8.855, 3.131], [2.087, 2.952, 3.131], [-2.087, 8.855, 3.131], [4.174, 4.428, 3.131], [0.0, 4.428, 3.131], [0.0, 10.331, 3.131], [-4.174, 4.428, 3.131], [0.0, 5.904, 5.218], [-4.174, 5.904, 5.218], [4.174, 5.904, 5.218], [0.0, 0.0, 5.218], [6.262, 7.38, 5.218], [2.087, 7.38, 5.218], [-6.262, 7.38, 5.218], [-2.087, 7.38, 5.218], [-2.259, 8.758, 7.37], [-2.045, 2.971, 7.384], [0.105, 4.495, 7.401], [-4.178, 4.451, 7.371], [1.983, 8.891, 7.42], [-0.23, 10.373, 7.432], [2.097, 2.828, 7.474], [4.134, 4.722, 7.56], [6.331, 6.217, 8.488], [1.835, 6.219, 8.523], [-3.499, 6.534, 8.814], [-5.992, 7.33, 10.18], [1.525, 5.904, 11.105], [0.614, 10.557, 11.103], [3.385, 8.486, 11.089], [6.141, 6.503, 11.104], [-1.236, 7.847, 11.086], [-3.084, 5.194, 11.091], [4.233, 3.853, 11.132], [-0.328, 3.258, 11.122], [-1.726, 10.118, 12.034], [-5.416, 4.879, 12.024], [-3.543, 7.508, 12.065], [1.057, 8.226, 12.042], [-2.646, 2.913, 12.046], [3.847, 6.195, 12.069], [-0.788, 5.555, 12.063], [0.083, 0.981, 12.086], [1.943, 3.646, 12.125], [-5.905, 7.203, 13.673], [3.369, 8.518, 13.772], [0.608, 10.499, 13.768], [4.299, 3.899, 13.788], [-1.263, 7.86, 13.773], [-3.122, 5.233, 13.764], [1.522, 5.901, 13.792], [6.155, 6.527, 13.794], [-0.344, 3.264, 13.794], [3.836, 6.216, 15.399], [-2.658, 2.932, 15.382], [-0.805, 5.57, 15.389], [-1.727, 10.142, 15.395], [0.132, 0.976, 15.385], [1.98, 3.586, 15.385], [1.054, 8.194, 15.388], [-5.441, 4.914, 15.372], [-3.594, 7.515, 15.372], [4.295, 3.913, 17.041], [6.152, 6.542, 17.045], [-0.338, 3.261, 17.051], [-1.268, 7.856, 17.036], [0.591, 10.483, 17.04], [-5.904, 7.196, 17.04], [1.524, 5.889, 17.048], [3.371, 8.511, 17.044], [-3.129, 5.227, 17.021], [-3.58, 7.526, 18.674], [-1.734, 10.154, 18.687], [0.126, 0.953, 18.674], [-0.809, 5.563, 18.675], [1.054, 8.174, 18.689], [-5.441, 4.902, 18.69], [1.988, 3.582, 18.681], [3.838, 6.22, 18.701], [-2.665, 2.936, 18.684], [-3.132, 5.228, 20.333], [-1.261, 7.857, 20.339], [0.583, 10.466, 20.343], [-0.336, 3.236, 20.335], [1.53, 5.888, 20.341], [3.371, 8.507, 20.352], [-5.905, 7.188, 20.335], [4.304, 3.922, 20.339], [6.155, 6.557, 20.353]]}}], "notes_on_the_results": {"notes": ["in cell 1 the two interfaces together are rich in the semiconductor's anions, as the search could choose among a face's endings and add atoms; a real contact with fewer to draw on could have another barrier", "the chemical potentials given are in the middle of the range that the two crystals allow; the search could add or remove atoms at those, as if from a reservoir, and the interface energy includes what that gained; had the two crystals been their only source, with pure elements left over, the same cells would give about −0.3 J/m², or less if those elements reacted in turn"]}, "run_times": ["structure search with the learned potential PET-MAD, 3 runs (86 to 175 atoms): 556 to 920 s each on 16 vCPUs (AMD EPYC).", "r²SCAN relaxation in our DFT code (160 atoms): 297 s on 16 vCPUs (AMD EPYC).", "r²SCAN single point in our DFT code (160 atoms): 380 s on 60 vCPUs (AMD EPYC)."]}